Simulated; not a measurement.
{"formula": "MgTiPd2Bi2", "space_group": "I-42d", "property": "dielectric response", "method": {"name": "r²SCAN perturbation theory, at 0 K", "program": "dft", "known_error": "In our tests against measurements, in r²SCAN, electronic permittivities were typically 5% off (81 crystals)."}, "notes": ["The remaining notes are on the crystal's structure and ground state.", "The ground state's two gaps alone don't show whether spin–orbit coupling has inverted the bands.", "Without spin–orbit coupling, the gap in r²SCAN of a compound of Pb, Bi or Po can be far wider than the real one, as it is in PbTe and Bi₂Te₃."], "caution": "Some of these results are doubtful; see the notes after them.", "values": {"static_permittivity": null, "electronic_permittivity": null, "ionic_permittivity": null, "refractive_index": null, "principal_refractive_indices": null, "birefringence": null, "reflectance_below_the_gap": null, "electronic_polarisability_Å3_per_formula_unit": null, "static_permittivity_tensor": null, "electronic_permittivity_tensor": null, "born_charges_e": null, "infrared_active_frequencies_cm-1": null, "permittivity_that_each_adds": null, "other_optical_frequencies_cm-1": null, "highest_polar_longitudinal_frequency_cm-1": null}, "structure": {"cell": {"a": 6.358, "c": 12.828}, "sites": [["Mg", "4a", 0, 0, 0], ["Ti", "4b", 0, 0, 0.5], ["Pd", "8d", 0.2705, 0.25, 0.125], ["Bi", "8c", 0, 0, 0.2444]], "relaxed_in": "r²SCAN", "starting_structure": "a calculated one from the Open Quantum Materials Database"}, "ground_state": {"method": "r²SCAN", "program": "dft", "energy_above_hull_meV_per_atom": 0, "magnetic_order": "none"}, "notes_on_the_results": {"notes": ["The k-mesh may be coarse for the vibrations. It wasn't refined further, since a small error in their forces would change the static permittivity by under 4%.", "The numbers that follow are only as calculated, and are too unsure to count as results. In r²SCAN the least direct gap is only 0.14 eV, under our limit of 0.3 eV, below which the response to a field may not be converged.", "Electronic permittivity ε∞, with the ions held: 36.62 in the plane of a and b and 40.74 along c, with a mean of 38.00. Well below the gap and above the vibrations, the mean gives a refractive index of 6.164, and the birefringence is 0.331, with the higher index for a field along c. The least direct gap is only 0.14 eV in r²SCAN, whose gaps are usually too narrow, and spin–orbit coupling is left out, so the electronic permittivity and the figures that follow from it may be far off.", "Born charges in e, as means over directions: Mg +2.51, Ti +1.83 (principal values +1.37, +2.06 and +2.06), Pd −2.67 (principal values −3.13, −2.96 and −1.91), Bi +0.50 (principal values +0.09, +0.50 and +0.90).", "Static permittivity, with the ions free and the cell held: 42.0 in the plane of a and b and 45.8 along c, with a mean of 43.3. Of the 5.27 that the ions add to the mean permittivity, 2.63 comes from the vibration at 196 cm⁻¹ (kinetic energy 47% Ti, 34% Mg and 17% Pd), 0.70 from that at 206 cm⁻¹ (95% Mg) and 0.55 from that at 129 cm⁻¹ (84% Pd and 10% Bi). The lowest vibration that adds 0.1 or more is at 92 cm⁻¹ (87% Bi), and adds 0.17. The polar vibrations' mean frequency, weighted by what each adds and taken over inverse squares, is 171 cm⁻¹.", "Optical vibrations at Γ, without the longitudinal shift, run from 64 to 215 cm⁻¹, and number 33. The lowest optical vibration's kinetic energy is 67% Bi and 32% Pd, and the highest one's 77% Mg, 13% Ti and 11% Bi. With the field that a long polar wave brings, the highest frequency in any direction is 215 cm⁻¹.", "Spin–orbit coupling may invert the bands, and these values, which leave it out, could then be far off."]}, "run_times": {"this_property": ["r²SCAN DFPT Γ-point phonons, permittivity and Born charges with their ground state (12 atoms, 147 k-points, 10×10×10 k-mesh for the density and further k-points of its own for the field's response): 4.7 min on 16 vCPUs (Intel Xeon)."]}}